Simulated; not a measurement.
{"formula": "AcBi3S6", "space_group": "P2_1/m", "property": "point defect", "of": {"defect": "interstitial H"}, "method": {"name": "r²SCAN+rVV10 supercell at one k-point, searched from several starting structures in PBEsol, corrected for its size, and set against HSE06's band edges", "program": "VASP 6.6.1, with our DFT code for the band edges and the permittivity, and pydefect 0.10.1 for the correction", "known_error": "Hydrogen's levels were 0.07 eV from measured ones on average in eight semiconductors; formation energies were 0.5 eV off for Schottky and Frenkel pairs, nearly all in halides, and a like calculation of neutral oxygen vacancies was 0.8 eV off."}, "notes": ["Charges from +1 to −1 were calculated, in a supercell of 60 atoms whose images lie 11.6 Å apart. There, at one mean-value k-point, away from Γ, VASP relaxed eleven defect structures with PBEsol, and then, with r²SCAN+rVV10, the best at each charge that the defect held. A relaxation stops, often at its first step in the second functional, once it is predicted to gain under 4 meV more in the first or 8 meV in the second, and that gain is counted. One that runs out of steps may have up to 50 meV left. The size correction (after Kumagai and Oba) uses a static permittivity of 22 to 51 by axis.", "Only its likeliest places were calculated, so a lower one may have been missed. Only the nearest neighbours are listed, so longer bonds may be left out.", "The remaining notes are on the crystal's structure and ground state.", "Without spin–orbit coupling, the gap in r²SCAN+rVV10 of a compound of Pb, Bi or Po can be far wider than the real one, as it is in PbTe and Bi₂Te₃.", "With spin–orbit coupling a gap in r²SCAN+rVV10 is usually too narrow, so it needn't be nearer the real one than the gap without."], "structure": {"cell": {"a": 11.604, "b": 4.088, "c": 11.766, "beta": 107.63}, "sites": [["Bi", "2e", 0.0551, 0.25, 0.1645], ["Bi", "2e", 0.3445, 0.25, 0.9042], ["Bi", "2e", 0.814, 0.25, 0.5206], ["Ac", "2e", 0.4545, 0.25, 0.3059], ["S", "2e", 0.0256, 0.25, 0.3835], ["S", "2e", 0.0996, 0.25, 0.9259], ["S", "2e", 0.3816, 0.25, 0.5353], ["S", "2e", 0.5745, 0.25, 0.8969], ["S", "2e", 0.6994, 0.25, 0.2486], ["S", "2e", 0.7572, 0.25, 0.7247]], "relaxed_in": "r²SCAN+rVV10", "starting_structure": "a calculated one from the Open Quantum Materials Database"}, "values": {"host_band_gap_eV": 2.04, "stable_charges": [1, -1], "transition_levels": [{"charges": "+1/-1", "above_valence_band_eV": 1.58, "below_conduction_band_eV": 0.46}], "formation_energy_with_fermi_level_at_valence_band_top_eV": {"+1": -0.12, "-1": 3.04}, "formation_energy_with_fermi_level_in_mid_gap_eV": 0.9, "growth_for_these_energies": {"favours_the_defect": "most", "chemical_potentials_from_elements_at_0_K_eV": {"H": -0.71}, "in_equilibrium_with": ["H₂ gas at 1000 K and 1 bar"]}}, "ground_state": {"method": "r²SCAN+rVV10", "program": "our DFT code", "energy_above_hull_meV_per_atom": 0, "magnetic_order": "none"}, "notes_on_the_results": {"notes": ["Aligned by the mean electrostatic potential, HSE06's valence-band top lies 0.29 eV below r²SCAN+rVV10's, and its conduction-band bottom 0.11 eV above r²SCAN+rVV10's, whose gap is 1.64 eV with the supercell's settings. These values leave out spin–orbit coupling, which narrows the ground state's gap by 0.62 eV. Unless it is said below, a deep level stays put while those edges move, so its depth changes by that edge's shift.", "The level (+1/−1) takes more than one electron at once (negative U), and there the charge 0 lies 0.46 eV higher by a hydrogen-like estimate.", "At a charge of +1, it has 1 S at 1.35 Å. At a charge of −1, it has 1 Bi at 1.99 Å and 1 Ac at 2.43 Å.", "H₂ is taken as no richer than at 1000 K and 1 bar, and all else is at 0 K. Steam and hydrogen's other gaseous compounds are counted only as solids at 0 K, so in a crystal that hydrogen reduces easily the true formation energy is higher. With the Fermi level less than 0.12 eV above the valence-band top its energy is below zero, so it would form until it had pushed the Fermi level back."]}, "run_times": {"this_property": ["Our DFT code, r²SCAN single point, 2 runs (20 atoms): 63 s (18 k-points) and 72 s (84 k-points) on 4 vCPUs (Intel Xeon).", "Our DFT code, r²SCAN single point with band energies, 3 runs (20 atoms, 18 k-points): from 47 s (bands at 35 k-points) to 75 s (bands at 67 k-points) on 4 vCPUs (Intel Xeon), summing to 3.2 min.", "Our DFT code, r²SCAN single point with band energies (20 atoms, 48 k-points, bands at 4 k-points): 26 s on 16 vCPUs (Intel Xeon).", "Our DFT code, HSE06 single point with band energies (20 atoms, 15 k-points, bands at 3 k-points): 1.9 min on 32 vCPUs (Intel Xeon).", "Our DFT code, r²SCAN DFPT Γ-point phonons, permittivity and Born charges with their ground state (20 atoms, 36 k-points, 144-point k-mesh for the field's response in a reduced basis): 36 min on 16 vCPUs (Intel Xeon).", "Our DFT code, r²SCAN DFPT permittivity and Born charges with their ground state (20 atoms, 120 k-points, 384-point k-mesh for the field's response in a reduced basis): 20 min on 16 vCPUs (Intel Xeon).", "pydefect, finite-size charge corrections, 11 runs: 2 to 3 s each on 4 vCPUs (AMD EPYC), summing to 24 s.", "Its runs, timed or not, include those on the perfect crystal, and any on an element, but not those behind its hull of competing phases."]}}